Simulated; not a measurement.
{"formula": "Ba2CuF6", "space_group": "C2/m", "property": "a calculation that gave no result", "of": {"calculation": "magnetocrystalline anisotropy", "settings": {"functional": "r2SCAN", "self-consistent": false}}, "method": {"name": "magnetocrystalline anisotropy, for the crystal as relaxed in r²SCAN+U (U = 3 eV on Cu)", "program": "dft"}, "notes": ["The remaining notes are on the crystal's structure and ground state.", "In our tests on five chlorides and bromides, the gap in r²SCAN with a U was up to 1.5 eV too narrow. We have tested no fluoride, whose gap may be several eV too narrow.", "r²SCAN+U can choose the wrong magnetic order, or give one to a crystal that really has none.", "With a U, an order of the d orbitals can distort a crystal far more than it really does."], "structure": {"cell": {"a": 10.419, "b": 5.598, "c": 4.49, "beta": 91.04}, "sites": [["Ba", "4i", 0.3352, 0, 0.2672], ["Cu", "2a", 0, 0, 0], ["F", "4i", 0.1897, 0, 0.7614], ["F", "8j", 0.079, 0.2507, 0.2317]], "relaxed_in": "r²SCAN+U (U = 3 eV on Cu)", "starting_structure": "a calculated one from the Alexandria database"}, "ground_state": {"method": "r²SCAN+U", "program": "dft", "energy_above_hull_meV_per_atom": 18, "magnetic_order": "antiferromagnetic"}, "notes_on_the_results": {"notes": ["The anisotropy is not settled, since second variation couldn't be solved, and self-consistent runs alone aren't made for an order of so low a symmetry. The finest k-mesh has 36 points, with a smearing of 0.05 eV.", "The remaining notes are on the crystal's structure and ground state.", "The crystal's relaxation began in space group P-3m1 with 9 atoms in the primitive cell, and didn't keep that symmetry.", "The crystal lies 18 meV per atom above another structure of this formula, a measured one (COD 7221242) in space group Cmce."]}, "run_times": {"this_calculation": ["r²SCAN single point with force-theorem magnetic anisotropy, stopped by an error (18 atoms, 36 k-points, spin-polarised): 35 s on 16 vCPUs (Intel Xeon).", "r²SCAN single point (18 atoms, 36 k-points, spin-polarised): 14 s on 16 vCPUs (Intel Xeon).", "pymatgen, Ewald sums of magnetic dipoles: 1 s on 4 vCPUs (AMD EPYC).", "Together these used 13 vCPU-minutes."]}}